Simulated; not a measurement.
{"formula": "Rb2CuAuF6", "space_group": "I4/mmm", "property": "Mössbauer parameters", "of": {"nucleus": "197Au"}, "method": {"name": "r²SCAN", "program": "dft", "known_error": "Those of linear gold(I) were 11 to 38% too small, and those of square-planar gold(III) up to 1.9 mm/s off, most of all where the measured one is near zero. These runs use the DFT code's usual PAW data, as the ground state did."}, "notes": ["The hyperfine field rests on the calculated magnetic order, leaves out its orbital and dipolar parts, which can be as large, and isn't given as a value. It has hardly been tested at this nucleus, and may be several times off.", "Spin–orbit coupling is left out, which can move the gradients at and beside Au. In our tests it moved some heavy elements' by next to nothing, and Bi's in Bi₂Se₃ by over half.", "The gradients are those of the magnetic state, whose order, uneven filling of the orbitals or slight distortion can give a site a gradient or an asymmetry that the structure's symmetry forbids.", "The line was fitted to shifts from −1.47 to +2.45 mm/s, so one outside that range may be further off.", "The remaining notes are on the crystal's structure and ground state.", "r²SCAN can choose the wrong magnetic order, or give one to a crystal that really has none."], "caution": "The crystal's structure or ground state is in some doubt; see the notes after the results.", "values": {"sites": {"Au": {"isomer_shift_mm_per_s": null, "quadrupole_splitting_mm_per_s": 1.12, "Vzz_1e21_V_per_m2": 10.4, "asymmetry": 0.31, "Vzz_axis": "at right angles to c (towards a neighbouring F)", "contact_hyperfine_field_T": null}}}, "structure": {"cell": {"a": 5.943, "c": 9.143}, "sites": [["Rb", "4d", 0, 0.5, 0.25], ["Cu", "2a", 0, 0, 0], ["Au", "2b", 0, 0, 0.5], ["F", "4e", 0, 0, 0.2036], ["F", "8h", 0.2487, 0.2487, 0]], "relaxed_in": "r²SCAN", "starting_structure": "a calculated one from the Open Quantum Materials Database"}, "ground_state": {"method": "r²SCAN", "program": "dft", "energy_above_hull_meV_per_atom": 54, "magnetic_order": "antiferromagnetic"}, "notes_on_the_results": {"notes": ["The parameters are for atoms at rest. Velocities are for the γ ray of 77.3 keV. The splitting has the sign of eQVzz, for the ground level's tabulated quadrupole moment Q of +547 mb (Stone, IAEA, INDC(NDS)-0833, 2021).", "At Au the isomer shift comes out as −4.34 mm/s.", "At Au the calculation gives a contact hyperfine field of size 73.0 T.", "By Löwdin's projections in the DFT code, Au's d orbitals hold 9.28 electrons, and dxy + dx²−y² − (dxz + dyz)/2 − dz² is +0.19, with z along the axis of Vzz. These counts move charge from anions to cations, so they compare only between sites with like neighbours, and to about 0.03 electron. A positive imbalance makes Vzz more positive, but uneven p orbitals, which aren't counted, often outweigh it.", "The isomer shift is against a source in Pt, from the density at the nucleus by a straight line that is fitted to the measured shifts of 12 sites. It misses those by nearly a fifth of their range, so the shift isn't given as a value.", "The remaining notes are on the crystal's structure and ground state.", "In its magnetic order, a distortion strains the crystal by up to 2.0% and shifts atoms by up to 0.10 Å, which is averaged out in the structure that is given.", "Without a U, the gap in r²SCAN of a compound with moments on an open d shell can be several times too narrow."]}, "run_times": {"this_property": ["r²SCAN single point with electric field gradients (20 atoms, 128 k-points, spin-polarised): 48 s on 4 vCPUs (Intel Xeon).", "r²SCAN single point (20 atoms, 128 k-points, spin-polarised): 36 s on 16 vCPUs (Intel Xeon).", "Together these used 13 vCPU-minutes."]}}